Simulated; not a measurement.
{"material": "Ta₂AlC on diamond(001)", "family": "contacts to diamond", "design": {"semiconductor": "diamond", "face": "(001)", "contact": "Ta2AlC", "termination": null}, "name": "Ta₂AlC on diamond(001)", "semiconductor": "diamond", "semiconductor_face": "(001)", "contact": "Ta2AlC", "contact_structure": "MAX phase", "contact_space_group": "P6_3/mmc", "spin": "none, so any magnetic order is left out", "terminating_element": null, "segregated_element": null, "method": "Periodic cells of alternating semiconductor and contact, each with two interfaces and its own orientation of the contact, which takes the strain. The learned potential PET-MAD chose each cell's endings and arrangement. Our DFT code then relaxed all but the semiconductor's middle in r²SCAN (PAW, 480 eV). A barrier joins r²SCAN's Fermi level to the bulk's HSE06 band edges through the electrostatic potential in that middle, with spin–orbit coupling in the valence edge. It and the interface energy are means of the cell's two interfaces. The interface energy is against the bulk semiconductor and the strained contact, whose strain energy is the learned potential's, at the chemical potentials given, which are in the middle of any range that is left free, and against the pure element for any added atoms. That with no reservoir has each cell at the potentials that favour it least, of those that the two crystals allow. A relaxation has settled once its forces are under 0.12 eV/Å and the next step promises under 0.03 eV, or once they are under 0.35 eV/Å and two steps have gained under 0.03 eV.", "check_against_measurements": {"summary": "This method failed its comparison with measurements on such contacts. Against published hole barriers of 38 contacts on bare or terminated diamond, it was 0.62 eV off (root mean square), and 0.31 eV too high on average. The difference between two contacts or terminations was 0.66 eV off, which ties with the 0.67 eV of predicting none. Compounds and interface energies are unchecked. That comparison came before terminated faces were made to keep their order, and a rerun of most of those cases was no better. The calculated gap is 5.30 eV, against a measured 5.47 (as quoted by Baumann and Nemanich, Journal of Applied Physics 83, 2072, 1998). So these values are this method's, and aren't known to be a real contact's.", "properties": {}}, "notes": ["with one cell, the barrier is that of the arrangement found, and another search could give a different one", "every interface is clean and at 0 K; the search lets the outer 3 to 4 Å of each crystal mix, which for a reactive metal can take up most or all of the contact, as that may be only 11 Å thick", "the search is short and can miss the lowest arrangement, and the barriers have no image lowering or band bending", "the k-mesh is shifted to leave out the zone's centre, so states at a band's very edge aren't sampled; a negative barrier means that the Fermi level lies in the band, and its size is rough", "VASP supplied the band edges' small steps from the k-mesh to the true extrema, and the spin–orbit shift"], "electron_barrier_eV": 3.81, "hole_barrier_eV": 1.48, "hse06_band_gap_eV": 5.3, "interface_energy_J_per_m2": 3.1, "interface_energy_with_no_reservoir_J_per_m2": 4.41, "values_are": "means over the cells", "cells_without_a_result": 0, "barrier_standard_error_eV": 0.14, "barrier_standard_error_is": "from the 0.14 eV by which such a contact's cells usually scatter", "chemical_potentials_against_the_elements_eV": {"C": 0.0, "Ta": -0.62, "Al": -1.24}, "cells": [{"contact_face": "(0001)", "contact_strains_percent": [-1.8, -5.5], "area_angstrom2": 38.0, "formula": "C153Al10Ta30", "electron_barrier_eV": 3.81, "hole_barrier_eV": 1.48, "interface_energy_J_per_m2": 3.1, "rough_electron_barriers_at_the_semiconductors_upper_and_lower_faces_from_the_field_in_its_middle_eV": [3.88, 3.75], "k_mesh": [6, 4, 1], "largest_force_eV_per_angstrom": 0.288, "relaxation_settled": true, "thickest_mixed_layer_angstrom": 0.0, "contact_atoms": 55, "contact_atoms_over_3.6_angstrom_from_the_semiconductors": 35, "structure_from_the_learned_potential": {"lattice_angstrom": [[-5.035, 0.0, 0.0], [-2.518, -7.553, 0.0], [-0.458, -0.241, 40.057]], "species": ["Ta", "Ta", "Ta", "Ta", "Ta", "C", "C", "C", "C", "C", "Ta", "Ta", "Ta", "Ta", "Ta", "C", "C", "C", "C", "C", "C", "C", "C", "C", "C", "C", "C", "C", "C", "C", "C", "C", "C", "C", "C", "C", "C", "C", "C", "C", "C", "C", "C", "C", "C", "C", "C", "C", "C", "C", "C", "C", "C", "C", "C", "C", "C", "C", "C", "C", "C", "C", "C", "C", "C", "C", "C", "C", "C", "C", "C", "C", "C", "C", "C", "C", "C", "C", "C", "C", "C", "C", "C", "C", "C", "C", "C", "C", "C", "C", "C", "C", "C", "C", "C", "C", "C", "C", "C", "C", "C", "C", "C", "C", "C", "C", "C", "C", "C", "C", "C", "C", "C", "C", "C", "C", "C", "C", "C", "C", "C", "C", "C", "C", "C", "C", "C", "C", "C", "C", "C", "C", "C", "C", "C", "C", "C", "C", "C", "C", "C", "C", "C", "C", "C", "C", "C", "C", "C", "C", "C", "C", "C", "Ta", "Ta", "Ta", "Ta", "Ta", "C", "C", "C", "C", "C", "Ta", "Ta", "Ta", "Ta", "Ta", "Al", "Al", "Al", "Al", "Al", "Ta", "Ta", "Ta", "Ta", "Ta", "C", "C", "C", "C", "C", "Ta", "Ta", "Ta", "Ta", "Ta", "Al", "Al", "Al", "Al", "Al"], "cartesian_positions_angstrom": [[-2.068, -4.283, -14.196], [-4.588, -5.798, -14.201], [-2.076, -1.266, -14.156], [-7.128, -7.316, -14.13], [-4.609, -2.767, -14.127], [-5.433, -4.28, -12.856], [-2.917, -5.804, -12.861], [-5.367, -7.308, -12.82], [-2.849, -2.777, -12.811], [-5.436, -1.266, -12.802], [-3.681, -4.267, -11.626], [-6.2, -5.824, -11.637], [-3.69, -1.264, -11.553], [-1.123, -2.78, -11.347], [-3.644, -7.302, -11.352], [-5.081, -1.262, -9.874], [-2.426, -1.261, -9.868], [-2.514, -5.853, -9.707], [-5.03, -4.213, -9.699], [-5.024, -5.869, -9.697], [-2.511, -4.196, -9.692], [-3.77, -1.259, -9.017], [-1.237, -1.264, -8.972], [-6.291, -3.87, -8.882], [-3.77, -6.201, -8.882], [-3.77, -3.867, -8.862], [-6.286, -6.198, -8.875], [-3.766, -2.535, -8.077], [-6.282, -7.532, -8.083], [-1.255, -2.542, -8.041], [-3.769, -7.532, -8.053], [-3.775, -5.036, -7.89], [-6.286, -5.038, -7.894], [-5.026, -2.52, -7.163], [-5.031, -7.549, -7.16], [-7.544, -7.541, -7.165], [-2.517, -2.522, -7.153], [-2.51, -5.031, -7.055], [-5.03, -5.034, -7.046], [-2.515, -1.254, -6.261], [-5.03, -1.254, -6.274], [-5.033, -6.306, -6.216], [-2.511, -6.3, -6.217], [-5.027, -3.764, -6.216], [-2.517, -3.764, -6.212], [-3.778, -1.257, -5.362], [-1.25, -1.266, -5.359], [-6.289, -6.303, -5.33], [-6.288, -3.761, -5.331], [-3.771, -3.768, -5.326], [-3.772, -6.313, -5.334], [-3.777, -0.002, -4.454], [-1.26, -2.516, -4.449], [-3.776, -2.513, -4.452], [-6.295, -5.032, -4.447], [-3.777, -7.563, -4.455], [-3.774, -5.042, -4.449], [-5.036, -5.036, -3.561], [-5.036, -2.518, -3.561], [-2.518, -5.036, -3.561], [-2.518, -2.518, -3.561], [-2.518, 0.0, -3.561], [0.0, 0.0, -3.561], [-5.036, -3.777, -2.67], [-5.036, -1.259, -2.67], [-2.518, -3.777, -2.67], [-2.518, -1.259, -2.67], [-5.036, -6.294, -2.67], [-2.518, -6.294, -2.67], [-3.777, -6.294, -1.78], [-3.777, -3.777, -1.78], [-6.294, -6.294, -1.78], [-6.294, -3.777, -1.78], [-1.259, -1.259, -1.78], [-3.777, -1.259, -1.78], [-3.777, -5.036, -0.89], [-3.777, -2.518, -0.89], [-6.294, -5.036, -0.89], [-1.259, -2.518, -0.89], [-1.259, 0.0, -0.89], [-3.777, 0.0, -0.89], [-2.518, -7.553, 0.0], [-2.518, -5.036, 0.0], [-5.036, -7.553, 0.0], [-5.036, -5.036, 0.0], [-5.036, -2.518, 0.0], [-2.518, -2.518, 0.0], [-2.518, -6.294, 0.89], [-2.518, -3.777, 0.89], [-5.036, -6.294, 0.89], [-5.036, -3.777, 0.89], [-5.036, -1.259, 0.89], [-2.518, -1.259, 0.89], [-3.777, -1.259, 1.78], [-6.294, -6.294, 1.78], [-1.259, -1.259, 1.78], [-3.777, -6.294, 1.78], [-3.777, -3.777, 1.78], [-1.259, -3.777, 1.78], [-6.294, -7.553, 2.67], [-6.294, -5.036, 2.67], [-3.777, -7.553, 2.67], [-3.777, -5.036, 2.67], [-3.777, -2.518, 2.67], [-1.259, -2.518, 2.67], [-2.518, -2.518, 3.561], [-5.036, -7.553, 3.561], [-5.036, -2.518, 3.561], [-2.518, -7.553, 3.561], [-2.518, -5.036, 3.561], [-5.036, -5.036, 3.561], [-5.032, -1.261, 4.451], [-2.516, -6.296, 4.452], [-5.036, -3.775, 4.452], [-5.033, -6.293, 4.453], [-2.517, -1.259, 4.451], [-2.518, -3.775, 4.451], [-3.775, -6.3, 5.342], [-1.257, -1.259, 5.336], [-1.259, -3.769, 5.337], [-6.292, -6.299, 5.339], [-3.775, -1.261, 5.339], [-3.776, -3.775, 5.34], [-1.262, -2.513, 6.232], [-3.776, -7.559, 6.231], [-6.296, -5.034, 6.22], [-3.774, -2.516, 6.233], [-3.782, -5.038, 6.225], [-6.292, -7.556, 6.231], [-2.518, -7.557, 7.122], [-2.517, -2.517, 7.125], [-2.52, -5.036, 7.11], [-5.037, -2.523, 7.12], [-5.039, -5.036, 7.121], [-5.034, -7.548, 7.128], [-2.522, -3.777, 7.995], [-5.044, -1.259, 7.996], [-5.039, -3.782, 8.004], [-2.528, -6.297, 7.992], [-2.527, -1.256, 8.008], [-5.044, -6.292, 8.014], [-1.266, -3.772, 8.915], [-3.777, -3.779, 8.915], [-3.789, -1.258, 8.927], [-1.266, -1.257, 8.927], [-3.783, -6.297, 8.928], [-6.308, -6.294, 8.925], [-3.725, -5.037, 9.771], [-6.351, -5.031, 9.77], [-1.214, -2.516, 9.772], [-3.824, -2.524, 9.772], [-1.21, -0.0, 9.796], [-3.835, 0.002, 9.793], [-2.579, -1.499, 11.391], [-5.097, -6.044, 11.395], [-2.549, -4.577, 11.572], [-5.068, -2.97, 11.569], [-2.546, -7.552, 11.647], [-5.865, -4.546, 12.831], [-3.398, -6.033, 12.833], [-3.347, -3.002, 12.831], [-0.881, -1.516, 12.832], [-5.854, -7.551, 12.865], [-4.174, -1.51, 14.149], [-6.691, -6.038, 14.15], [-4.192, -4.528, 14.164], [-1.674, -3.021, 14.165], [-4.189, -7.552, 14.189], [-4.996, -6.034, 16.445], [-2.474, -4.537, 16.442], [-4.99, -3.018, 16.442], [-2.479, -1.52, 16.444], [-7.497, -7.554, 16.443], [-6.703, -6.037, 18.728], [-4.184, -4.526, 18.727], [-1.666, -3.017, 18.726], [-4.185, -1.506, 18.727], [-4.184, -7.547, 18.724], [-5.876, -7.548, 20.029], [-3.36, -6.038, 20.031], [-5.877, -4.528, 20.031], [-3.358, -3.017, 20.03], [-0.843, -1.506, 20.028], [-5.053, -6.036, 21.338], [-2.535, -4.524, 21.338], [-5.053, -3.014, 21.333], [-2.536, -1.504, 21.335], [-2.535, -7.547, 21.333], [-6.773, -6.058, 23.614], [-4.254, -4.514, 23.614], [-1.715, -3.012, 23.618], [-4.247, -1.511, 23.624], [-4.234, -7.563, 23.618]]}, "structure_relaxed_in_r2scan": {"lattice_angstrom": [[-5.035, 0.0, 0.0], [-2.518, -7.553, 0.0], [-0.42, -0.27, 40.021]], "species": ["Ta", "Ta", "Ta", "Ta", "Ta", "C", "C", "C", "C", "C", "Ta", "Ta", "Ta", "Ta", "Ta", "C", "C", "C", "C", "C", "C", "C", "C", "C", "C", "C", "C", "C", "C", "C", "C", "C", "C", "C", "C", "C", "C", "C", "C", "C", "C", "C", "C", "C", "C", "C", "C", "C", "C", "C", "C", "C", "C", "C", "C", "C", "C", "C", "C", "C", "C", "C", "C", "C", "C", "C", "C", "C", "C", "C", "C", "C", "C", "C", "C", "C", "C", "C", "C", "C", "C", "C", "C", "C", "C", "C", "C", "C", "C", "C", "C", "C", "C", "C", "C", "C", "C", "C", "C", "C", "C", "C", "C", "C", "C", "C", "C", "C", "C", "C", "C", "C", "C", "C", "C", "C", "C", "C", "C", "C", "C", "C", "C", "C", "C", "C", "C", "C", "C", "C", "C", "C", "C", "C", "C", "C", "C", "C", "C", "C", "C", "C", "C", "C", "C", "C", "C", "C", "C", "C", "C", "C", "C", "Ta", "Ta", "Ta", "Ta", "Ta", "C", "C", "C", "C", "C", "Ta", "Ta", "Ta", "Ta", "Ta", "Al", "Al", "Al", "Al", "Al", "Ta", "Ta", "Ta", "Ta", "Ta", "C", "C", "C", "C", "C", "Ta", "Ta", "Ta", "Ta", "Ta", "Al", "Al", "Al", "Al", "Al"], "cartesian_positions_angstrom": [[-2.105, -4.28, -14.186], [-4.621, -5.772, -14.184], [-2.107, -1.252, -14.132], [-7.15, -7.298, -14.12], [-4.638, -2.756, -14.129], [-5.466, -4.264, -12.847], [-2.951, -5.794, -12.845], [-5.387, -7.28, -12.808], [-2.866, -2.773, -12.813], [-5.465, -1.25, -12.785], [-3.733, -4.236, -11.645], [-6.25, -5.813, -11.643], [-3.691, -1.255, -11.562], [-1.104, -2.743, -11.367], [-3.633, -7.312, -11.359], [-5.095, -1.258, -9.874], [-2.439, -1.26, -9.874], [-2.514, -5.869, -9.709], [-5.034, -4.202, -9.711], [-5.022, -5.859, -9.711], [-2.499, -4.218, -9.71], [-3.775, -1.257, -9.029], [-1.254, -1.26, -8.956], [-6.289, -3.87, -8.875], [-3.773, -6.2, -8.876], [-3.771, -3.868, -8.882], [-6.287, -6.201, -8.877], [-3.768, -2.54, -8.09], [-6.29, -7.531, -8.089], [-1.264, -2.543, -8.048], [-3.777, -7.529, -8.05], [-3.77, -5.03, -7.898], [-6.288, -5.037, -7.895], [-5.033, -2.53, -7.168], [-5.035, -7.535, -7.16], [-7.549, -7.544, -7.163], [-2.519, -2.525, -7.154], [-2.513, -5.04, -7.05], [-5.029, -5.034, -7.05], [-2.518, -1.251, -6.269], [-5.032, -1.262, -6.275], [-5.038, -6.301, -6.207], [-2.511, -6.309, -6.21], [-5.03, -3.763, -6.213], [-2.518, -3.768, -6.213], [-3.777, -1.262, -5.366], [-1.255, -1.259, -5.368], [-6.293, -6.309, -5.324], [-6.292, -3.759, -5.332], [-3.774, -3.763, -5.332], [-3.774, -6.31, -5.33], [-3.777, -0.01, -4.451], [-1.259, -2.509, -4.453], [-3.777, -2.514, -4.451], [-6.294, -5.033, -4.449], [-3.777, -7.562, -4.452], [-3.777, -5.034, -4.448], [-5.036, -5.036, -3.561], [-5.036, -2.518, -3.561], [-2.518, -5.036, -3.561], [-2.518, -2.518, -3.561], [-2.518, 0.0, -3.561], [0.0, 0.0, -3.561], [-5.036, -3.777, -2.67], [-5.036, -1.259, -2.67], [-2.518, -3.777, -2.67], [-2.518, -1.259, -2.67], [-5.036, -6.294, -2.67], [-2.518, -6.294, -2.67], [-3.777, -6.294, -1.78], [-3.777, -3.777, -1.78], [-6.294, -6.294, -1.78], [-6.294, -3.777, -1.78], [-1.259, -1.259, -1.78], [-3.777, -1.259, -1.78], [-3.777, -5.036, -0.89], [-3.777, -2.518, -0.89], [-6.294, -5.036, -0.89], [-1.259, -2.518, -0.89], [-1.259, 0.0, -0.89], [-3.777, 0.0, -0.89], [-2.518, -7.553, 0.0], [-2.518, -5.036, 0.0], [-5.036, -7.553, 0.0], [-5.036, -5.036, 0.0], [-5.036, -2.518, 0.0], [-2.518, -2.518, 0.0], [-2.518, -6.294, 0.89], [-2.518, -3.777, 0.89], [-5.036, -6.294, 0.89], [-5.036, -3.777, 0.89], [-5.036, -1.259, 0.89], [-2.518, -1.259, 0.89], [-3.777, -1.259, 1.78], [-6.294, -6.294, 1.78], [-1.259, -1.259, 1.78], [-3.777, -6.294, 1.78], [-3.777, -3.777, 1.78], [-1.259, -3.777, 1.78], [-6.294, -7.553, 2.67], [-6.294, -5.036, 2.67], [-3.777, -7.553, 2.67], [-3.777, -5.036, 2.67], [-3.777, -2.518, 2.67], [-1.259, -2.518, 2.67], [-2.518, -2.518, 3.561], [-5.036, -7.553, 3.561], [-5.036, -2.518, 3.561], [-2.518, -7.553, 3.561], [-2.518, -5.036, 3.561], [-5.036, -5.036, 3.561], [-5.033, -1.26, 4.45], [-2.516, -6.293, 4.449], [-5.034, -3.777, 4.452], [-5.036, -6.294, 4.45], [-2.519, -1.259, 4.451], [-2.518, -3.776, 4.451], [-3.775, -6.294, 5.34], [-1.258, -1.256, 5.34], [-1.258, -3.78, 5.342], [-6.294, -6.294, 5.342], [-3.777, -1.258, 5.343], [-3.776, -3.78, 5.345], [-1.258, -2.517, 6.227], [-3.778, -7.552, 6.23], [-6.298, -5.037, 6.233], [-3.779, -2.518, 6.229], [-3.778, -5.038, 6.236], [-6.292, -7.552, 6.23], [-2.517, -7.556, 7.122], [-2.517, -2.522, 7.118], [-2.519, -5.04, 7.131], [-5.036, -2.513, 7.127], [-5.039, -5.03, 7.125], [-5.036, -7.558, 7.122], [-2.521, -3.782, 8.011], [-5.037, -1.249, 8.016], [-5.038, -3.766, 8.011], [-2.521, -6.308, 8.012], [-2.515, -1.267, 8.002], [-5.037, -6.293, 7.999], [-1.26, -3.778, 8.931], [-3.779, -3.779, 8.933], [-3.765, -1.258, 8.925], [-1.272, -1.256, 8.931], [-3.79, -6.296, 8.926], [-6.287, -6.297, 8.924], [-3.778, -5.045, 9.777], [-6.282, -5.041, 9.778], [-1.258, -2.512, 9.778], [-3.767, -2.515, 9.779], [-1.299, 0.003, 9.802], [-3.75, -0.001, 9.801], [-2.599, -1.548, 11.475], [-5.112, -6.013, 11.472], [-2.557, -4.594, 11.58], [-5.083, -2.962, 11.58], [-2.51, -7.555, 11.657], [-5.862, -4.531, 12.853], [-3.378, -6.038, 12.839], [-3.342, -3.027, 12.85], [-0.861, -1.519, 12.838], [-5.835, -7.558, 12.888], [-4.167, -1.52, 14.155], [-6.684, -6.043, 14.155], [-4.169, -4.529, 14.167], [-1.65, -3.032, 14.173], [-4.165, -7.558, 14.181], [-4.978, -6.038, 16.446], [-2.458, -4.541, 16.446], [-4.973, -3.023, 16.448], [-2.462, -1.52, 16.446], [-7.483, -7.558, 16.444], [-6.686, -6.048, 18.718], [-4.168, -4.539, 18.718], [-1.65, -3.027, 18.716], [-4.168, -1.516, 18.717], [-4.167, -7.557, 18.714], [-5.866, -7.56, 20.019], [-3.35, -6.049, 20.021], [-5.867, -4.538, 20.022], [-3.349, -3.027, 20.02], [-0.833, -1.517, 20.018], [-5.047, -6.05, 21.326], [-2.531, -4.54, 21.328], [-5.048, -3.03, 21.321], [-2.53, -1.518, 21.323], [-2.53, -7.56, 21.321], [-6.773, -6.064, 23.591], [-4.256, -4.524, 23.59], [-1.721, -3.024, 23.594], [-4.248, -1.517, 23.605], [-4.235, -7.563, 23.595]]}}], "notes_on_the_results": {"notes": ["the search could add or remove atoms at the chemical potentials given, as if from a reservoir, and the interface energy includes what that gained; had the two crystals been their only source, with pure elements left over, the same cells would give 4.41 J/m², or less if those elements reacted in turn"]}, "run_times": ["structure search with the learned potential PET-MAD, 2 runs (193 to 265 atoms): 1,228 to 1,260 s each on 16 vCPUs (AMD EPYC).", "r²SCAN relaxation in our DFT code (193 atoms): 365 s on 16 vCPUs (AMD EPYC).", "r²SCAN single point in our DFT code (193 atoms): 491 s on 16 vCPUs (AMD EPYC)."]}